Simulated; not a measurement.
{"formula": "Cu2CdGeTe2S2", "space_group": "Fmm2", "property": "Bader charges", "method": {"name": "r²SCAN, with Bader's analysis of the density", "program": "our DFT code", "known_error": "In our tests on over 100 crystals, our DFT code's and VASP's mean charges of an element differed by 0.01 e in the median, and by about 0.3 e at most, in perchlorates, where our DFT code's match a calculation with all the electrons."}, "notes": ["A Bader charge is not an oxidation state: in a salt it's usually smaller, and in an alloy it also counts how the atoms share the space.", "Our own script averages the atoms' charges, and gives any maximum of the density on a bond between two like atoms of a non-metal or metalloid to those atoms.", "The values leave out spin–orbit coupling.", "The remaining notes are on the crystal's structure and ground state.", "r²SCAN puts Cu's and Ag's filled d levels too high, so such a compound's gap is typically 0.6 to 1.1 eV too narrow, and can close."], "values": {"mean_charges_e": {"Cu": 0.39, "Cd": 0.76, "Ge": 0.86, "Te": -0.36, "S": -0.84}, "mean_basin_volumes_Å3": {"Cu": 15.5, "Cd": 21.6, "Ge": 17.2, "Te": 35.3, "S": 25.5}}, "structure": {"cell": {"a": 8.24, "b": 8.286, "c": 11.227}, "sites": [["Cu", "8b", 0.25, 0.25, 0], ["Cd", "4a", 0, 0, 0.2054], ["Ge", "4a", 0, 0, 0.716], ["Te", "8c", 0, 0.2394, 0.8628], ["S", "8d", 0.2224, 0, 0.5915]], "relaxed_in": "r²SCAN", "starting_structure": "a calculated one from the Open Quantum Materials Database"}, "ground_state": {"method": "r²SCAN", "program": "our DFT code", "energy_above_hull_meV_per_atom": 64, "magnetic_order": "none"}, "run_times": {"this_property": ["Our DFT code, r²SCAN single point with Bader charges (8 atoms, 200 k-points): 24 s on 4 vCPUs (AMD EPYC)."]}}